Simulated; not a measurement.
{"material": "amorphous Si₇₉La₂₁ oxynitride with 54% N", "family": "silicate glasses and oxynitrides", "design": {"base": "Si", "second": "La", "second_percent": 21, "third": null, "third_percent": 0, "fourth": null, "fourth_percent": 0, "nitrogen": 54}, "nominal_atomic_percent": {"La": 8.43, "N": 32.33, "O": 27.54, "Si": 31.7}, "method": "One cell of this glass, which learned potentials quenched from the melt and DFT then relaxed. One cell's values scatter about the glass's. Springs kept the hot anions from pairing. So fast a quench leaves more disorder than a real glass has, and the composition may really crystallise or unmix. VASP then calculated the cells in r²SCAN+rVV10 at one k-point, without spin. A cell counts as relaxed if no force is over 0.15 eV/Å. A learned potential proposes how the ions follow a strain or a field, and directions in which it slides are pinned. That can leave one cell's modulus a fifth too high. The moduli are Voigt's averages, an upper bound. Neighbours are counted within 1.32 times the cation's usual distance to its three nearest anions, and their means are over the cations. The mean bond length averages each kind of bond's median. The formation energy is from the elements' crystals and molecules, whose runs had their own cutoff and k-meshes, with no correction. ε∞ and the Born charges are plain r²SCAN's. The spectrum is VASP's r²SCAN+U, with a U of 3 eV on La's 4f shell, in Dudarev's form. It is of independent electrons on a 2×2×2 mesh, with the empty bands raised by HSE06's shift from r²SCAN+U's levels. Tauc's line is fitted where α is 30,000 to 200,000 per cm, and no gap is given where it ends well below the cells' lowest transitions. The index is at 633 nm, from ε∞ in a finite field, with that spectrum's dispersion.", "check_against_measurements": {"summary": "Against measurements on dense films and bulk glasses of oxides and oxynitrides, this method's mean error, and its root-mean-square error in a change, were: density 1% low and 5% (45 cases); Young's modulus 18% low and 21% (29 cases); index 1% high and 3% (34 cases); dielectric constant κ 3% low and 37% (76 cases); Tauc gap 13% low and 23% (31 cases, and 1 with no value). Over amorphous materials of all sorts, they were 1% high and 2% for 50 bond lengths, and 1% high and 13% for 53 coordination numbers. No formation energy or thermal conductivity was compared. Those cases had no U on La, so the Tauc gap and the index with it haven't been compared with measurements.", "properties": {"density": {"bar": "met", "least_change_taken_as_resolved": "12%"}, "Young's modulus": {"bar": "missed, with an error in a change of 21% (23% among films), against a bar of 11% and 64% for predicting no change", "least_change_taken_as_resolved": "26%"}, "refractive index": {"bar": "missed, with an error in a change of 4.1% among films, against a bar of 3.5% and 19% for predicting no change", "least_change_taken_as_resolved": "7%"}, "dielectric constant κ": {"bar": "missed, with an error in a change of 37% (45% among films), against a bar of 15% and 90% for predicting no change", "least_change_taken_as_resolved": "45%"}, "Tauc gap": {"bar": "missed, with an error in a change of 23%, against a bar of 9% and 39% for predicting no change", "least_change_taken_as_resolved": "26%"}, "mean bond length": {"bar": "missed, with an error in a change of 2.7% among films, against a bar of 2% and 22% for predicting no change", "least_change_taken_as_resolved": "4%"}, "mean coordination number": {"bar": "missed, with an error in a change of 13% (15% among films), against a bar of 10% and 69% for predicting no change", "least_change_taken_as_resolved": "17%"}}}, "atoms_in_the_cell": {"La": 8, "N": 32, "O": 28, "Si": 32}, "density_g_per_cm3": 3.736, "youngs_modulus_gpa": 151.517, "mean_coordination": 4.65, "mean_bond_length_angstrom": 1.957, "formation_energy_ev_per_atom": -2.076, "static_dielectric_constant": 9.985, "refractive_index": 1.915, "tauc_gap_ev": 4.558, "bulk_modulus_gpa": 107.046, "shear_modulus_gpa": 59.931, "electronic_dielectric_constant": 3.567, "hse06_gap_between_levels_at_gamma_ev": 4.072, "failures": [], "structure_from_the_learned_potential": {"cubic_cell_side_angstrom": 10.886, "positions_angstrom": {"La": [[5.886, 5.343, 5.631], [4.651, 8.709, 4.232], [8.34, 10.382, 2.035], [3.727, 0.842, 1.432], [6.821, 7.491, 8.745], [3.354, 9.468, 9.009], [8.559, 2.722, 10.449], [10.214, 8.893, 8.645]], "N": [[9.206, 9.387, 4.546], [2.596, 2.979, 2.715], [0.37, 8.204, 2.831], [6.929, 7.485, 4.546], [1.704, 2.891, 9.027], [6.445, 6.024, 2.176], [10.751, 6.525, 0.427], [8.036, 1.672, 3.339], [2.707, 9.621, 2.571], [5.506, 5.861, 7.914], [1.22, 10.064, 5.014], [8.459, 4.864, 0.559], [4.174, 9.617, 0.415], [1.407, 5.635, 8.998], [6.361, 8.855, 2.276], [1.514, 1.049, 6.949], [1.957, 7.773, 0.339], [10.433, 3.31, 7.385], [10.433, 9.372, 0.367], [6.372, 9.888, 5.593], [5.657, 5.153, 10.765], [10.856, 0.024, 3.038], [5.672, 9.851, 8.306], [3.211, 0.905, 9.335], [8.379, 8.036, 6.818], [10.024, 1.319, 5.372], [4.736, 3.242, 8.627], [9.77, 1.106, 0.75], [0.514, 0.104, 9.306], [3.946, 4.086, 5.055], [10.652, 2.847, 2.92], [1.333, 3.066, 5.182]], "O": [[9.037, 3.718, 4.992], [5.613, 7.556, 0.039], [1.273, 0.898, 0.998], [3.889, 6.658, 4.856], [8.526, 5.342, 6.799], [5.152, 2.321, 3.419], [7.495, 2.895, 6.892], [8.905, 6.873, 9.507], [3.266, 1.151, 4.639], [3.584, 2.961, 0.205], [1.901, 4.85, 0.636], [1.806, 8.113, 7.933], [6.74, 3.243, 1.515], [2.057, 5.78, 6.379], [4.053, 7.39, 1.96], [3.757, 10.275, 6.399], [6.814, 1.326, 9.236], [10.683, 6.778, 7.237], [6.177, 0.747, 1.696], [6.872, 9.86, 10.703], [1.675, 5.21, 3.774], [8.735, 7.622, 2.521], [4.145, 5.016, 1.883], [9.839, 6.711, 4.803], [7.008, 3.777, 9.01], [10.182, 4.399, 9.736], [8.412, 10.208, 8.742], [5.57, 1.342, 6.974]], "Si": [[1.629, 1.178, 8.663], [0.025, 1.413, 2.016], [3.143, 8.564, 1.305], [3.691, 2.711, 4.149], [0.301, 8.045, 1.057], [9.32, 6.717, 6.359], [2.431, 0.249, 5.749], [2.829, 5.387, 4.978], [0.068, 0.063, 0.023], [1.212, 9.663, 3.292], [5.455, 10.627, 6.78], [8.884, 3.739, 6.628], [1.198, 3.599, 3.656], [9.338, 2.389, 4.097], [5.743, 9.046, 0.717], [5.032, 6.257, 1.151], [6.564, 2.028, 2.621], [6.929, 10.57, 9.191], [0.546, 4.077, 8.695], [6.909, 4.812, 1.059], [1.41, 6.603, 7.575], [7.662, 8.801, 5.461], [9.822, 7.913, 3.721], [3.408, 2.602, 9.448], [6.26, 2.433, 8.054], [1.413, 6.15, 10.686], [7.116, 7.416, 2.86], [9.474, 5.756, 10.525], [10.415, 10.693, 4.717], [3.05, 4.003, 1.387], [5.591, 4.678, 9.122], [0.423, 2.222, 6.223]]}}, "structure_relaxed_by_dft": {"cubic_cell_side_angstrom": 10.89, "positions_angstrom": {"La": [[5.897, 5.317, 5.629], [4.648, 8.704, 4.222], [8.361, 10.358, 2.03], [3.734, 0.849, 1.45], [6.818, 7.481, 8.751], [3.349, 9.481, 9.022], [8.609, 2.701, 10.373], [10.201, 8.904, 8.642]], "N": [[9.203, 9.39, 4.545], [2.6, 2.982, 2.721], [0.367, 8.217, 2.833], [6.928, 7.474, 4.552], [1.699, 2.9, 9.04], [6.463, 6.019, 2.158], [10.758, 6.523, 0.441], [8.047, 1.653, 3.34], [2.71, 9.633, 2.573], [5.526, 5.852, 7.898], [1.219, 10.078, 5.017], [8.47, 4.816, 0.536], [4.178, 9.63, 0.425], [1.438, 5.653, 9.007], [6.382, 8.844, 2.266], [1.522, 1.061, 6.95], [1.959, 7.786, 0.339], [10.442, 3.319, 7.386], [10.437, 9.381, 0.369], [6.363, 9.878, 5.591], [5.666, 5.16, 10.763], [10.854, 0.035, 3.045], [5.671, 9.851, 8.311], [3.2, 0.91, 9.344], [8.391, 8.041, 6.829], [10.032, 1.332, 5.377], [4.735, 3.241, 8.638], [9.766, 1.111, 0.749], [0.499, 0.116, 9.305], [3.947, 4.087, 5.055], [10.652, 2.854, 2.93], [1.334, 3.096, 5.192]], "O": [[9.01, 3.722, 4.992], [5.59, 7.565, 0.026], [1.27, 0.906, 0.999], [3.896, 6.656, 4.861], [8.527, 5.34, 6.805], [5.165, 2.316, 3.424], [7.507, 2.877, 6.907], [8.9, 6.904, 9.546], [3.264, 1.154, 4.639], [3.589, 2.966, 0.209], [1.89, 4.842, 0.636], [1.801, 8.138, 7.926], [6.74, 3.222, 1.512], [2.052, 5.792, 6.38], [4.058, 7.394, 1.968], [3.762, 10.279, 6.394], [6.8, 1.326, 9.252], [10.686, 6.766, 7.264], [6.166, 0.719, 1.709], [6.884, 9.861, 10.704], [1.677, 5.222, 3.771], [8.742, 7.607, 2.53], [4.147, 5.022, 1.871], [9.848, 6.716, 4.819], [7.011, 3.776, 9.009], [10.194, 4.444, 9.712], [8.416, 10.248, 8.728], [5.57, 1.34, 6.977]], "Si": [[1.621, 1.185, 8.666], [0.011, 1.422, 2.018], [3.146, 8.57, 1.31], [3.702, 2.71, 4.148], [0.295, 8.051, 1.061], [9.326, 6.718, 6.375], [2.431, 0.247, 5.754], [2.828, 5.385, 4.984], [0.063, 0.069, 0.022], [1.212, 9.675, 3.295], [5.456, 10.625, 6.779], [8.885, 3.735, 6.633], [1.189, 3.609, 3.658], [9.335, 2.392, 4.101], [5.748, 9.055, 0.718], [5.041, 6.261, 1.15], [6.577, 2.009, 2.615], [6.928, 10.574, 9.193], [0.56, 4.097, 8.691], [6.921, 4.789, 1.05], [1.415, 6.614, 7.585], [7.661, 8.795, 5.465], [9.832, 7.915, 3.727], [3.404, 2.606, 9.458], [6.252, 2.431, 8.062], [1.415, 6.155, 10.699], [7.12, 7.406, 2.863], [9.476, 5.764, 10.544], [10.413, 10.703, 4.727], [3.046, 4.005, 1.392], [5.595, 4.68, 9.124], [0.429, 2.233, 6.223]]}}, "run_times": ["melt and quench on the learned potential PET-MAD-S 1.6 (with VASP's single points, to correct its pressure), 6 runs (97 to 102 atoms): 6,285 to 7,757 s each on 4 vCPUs (AMD EPYC).", "r²SCAN+rVV10 relaxation in VASP, 6 runs (97 to 102 atoms): 226 to 624 s each on 16 vCPUs (AMD EPYC, Intel Xeon).", "r²SCAN response to a field in VASP, 4 runs (100 to 102 atoms): 918 to 2,164 s each on 16 vCPUs (AMD EPYC, Intel Xeon).", "r²SCAN+rVV10 force constants in VASP, 4 runs (100 to 102 atoms): 575 to 1,134 s each on 16 vCPUs (AMD EPYC).", "r²SCAN+rVV10 elastic constants in VASP, 6 runs (97 to 102 atoms): 814 to 1,515 s each on 16 vCPUs (AMD EPYC, Intel Xeon).", "HSE06 levels in VASP, 4 runs (100 to 102 atoms): 150 to 223 s each on 16 vCPUs (AMD EPYC, Intel Xeon).", "r²SCAN+U levels in VASP, 4 runs (100 to 102 atoms): 140 to 248 s each on 4 vCPUs (AMD EPYC, Intel Xeon).", "r²SCAN+U optical spectrum in VASP, 4 runs (100 to 102 atoms): 497 to 1,346 s each on 16 vCPUs (AMD EPYC)."]}